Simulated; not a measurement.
{"formula": "SrY4S6", "space_group": "Cmcm", "property": "plasma frequency and Fermi velocity", "method": {"name": "r²SCAN", "program": "The DFT code and BoltzTraP2 26.3.1", "known_error": "In our tests on 28 metals, its plasma frequencies missed the measured ones by 13% in the median and were mostly too high, most of all in the magnets Fe and FeSn, at 1.7 and 2.6 times the measured."}, "notes": ["BoltzTraP2 interpolated the bands from 603 irreducible k-points. The sums over the Fermi surface are at 300 K, without spin–orbit coupling. The plasma frequency is Drude's, unscreened. All electrons are taken to have one mean free path λ, which isn't calculated. Correlations that make electrons heavier are left out."], "values": {"plasma_frequency_eV": 2.75, "rms_fermi_velocity_1e5_m_per_s": 4.85, "resistivity_times_mean_free_path_1e-16_ohm_m2": 33.5, "lowest_plasma_frequency_eV": 0.63, "highest_plasma_frequency_eV": 3.42, "resistivity_times_mean_free_path_along_best_axis_1e-16_ohm_m2": 22.8, "resistivity_times_mean_free_path_along_worst_axis_1e-16_ohm_m2": 375}, "structure": {"cell": {"a": 3.938, "b": 12.959, "c": 20.168}, "sites": [["Sr", "4c", 0, 0.1577, 0.25], ["Y", "8f", 0, 0.0946, 0.6291], ["Y", "8f", 0, 0.3629, 0.5406], ["S", "4a", 0, 0, 0], ["S", "4c", 0, 0.8239, 0.25], ["S", "8f", 0, 0.2705, 0.0853], ["S", "8f", 0, 0.4573, 0.6604]], "relaxed_in": "r²SCAN", "starting_structure": "a calculated one from the Alexandria database"}, "ground_state": {"method": "r²SCAN", "program": "dft", "energy_above_hull_meV_per_atom": 21, "magnetic_order": "none"}, "notes_on_the_results": {"notes": ["The plasma frequency is 3.42 eV along a, 3.26 along b and 0.63 along c, with a root mean square of 2.75. On their own k-mesh, these sums have 0.29 states per eV and atom at the Fermi level.", "The resistivity times λ is 22.8 × 10⁻¹⁶ Ω m² along a, 23.3 along b and 375 along c, with a harmonic mean of 33.5."]}, "run_times": {"this_property": ["r²SCAN single point with band energies, 7 runs (22 atoms, 80 k-points): from 15 s (bands at 44 k-points) to 52 s (bands at 603 k-points) on 16 vCPUs (AMD EPYC), summing to 4.5 min.", "BoltzTraP2, band interpolation and Boltzmann transport, 4 runs (22 atoms, 6 bands): from 3 s (44 irreducible k-points) to 4 s (603 irreducible k-points) on 4 vCPUs, summing to 14 s.", "Together these used 72 vCPU-minutes."]}}